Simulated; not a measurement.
{"formula": "Ni3RuSi4", "space_group": "Pm", "property": "optical response and colour of a metal", "method": {"name": "r²SCAN", "program": "dft", "known_error": "In our tests on 21 metals, its reflectance near 633 nm missed the measured one by 4 percentage points in the median, but by 19 to 28 in copper, TiN and AuAl₂, and in an earlier test by 38 in VN."}, "notes": ["The spectrum is that of independent particles, without local fields or spin–orbit coupling. The free electrons' damping isn't calculated, but taken as 0.1 eV. The transitions between bands are smeared by 0.1 eV, and their lifetimes, which would smooth peaks and dips, are left out.", "A reflectance is a flat surface's at normal incidence, and the colour is that of its mirror reflection in daylight. They and ε are means over polarisations. The film is free-standing and has that mean ε, and the sunlight is AM1.5G. The sphere is far smaller than the wavelength, and a value for a range is a mean over photon energy.", "The lowest plasmon is taken as the first energy at which ε₁ rises through zero with an ε₂ under 2, or under 5 if that zero is sharp. The strongest peak of energy loss can lie far higher. Over 8 eV ε₁ often grazes zero, so the plasmon can be many eV wide, and another zero could have counted. Its energy hasn't been tested against measurement."], "structure": {"cell": {"a": 5.389, "b": 3.056, "c": 5.982, "beta": 89.87}, "sites": [["Ni", "1a", 0, 0, 0], ["Ni", "1a", 0.4945, 0, 0.1054], ["Ni", "1b", 0.5053, 0.5, 0.4893], ["Ru", "1b", 0.0048, 0.5, 0.6107], ["Si", "1a", 0.3228, 0, 0.7377], ["Si", "1a", 0.814, 0, 0.3542], ["Si", "1b", 0.1833, 0.5, 0.2323], ["Si", "1b", 0.6838, 0.5, 0.8737]], "relaxed_in": "r²SCAN", "starting_structure": "a calculated one, made by putting other elements into a structure from the Materials Project or the Crystallography Open Database and relaxing it with the learned potential PET-OMat"}, "values": {"unscreened_plasma_energy_of_free_electrons_eV": 3.57, "least_unscreened_plasma_energy_over_polarisations_eV": 2.16, "polarisation_of_plasmon_and_onset": "in the direction in which the crystal conducts best", "lowest_plasmon_eV": 21.0, "interband_onset_eV": null, "reflectance_percent": {"450 nm": 44, "550 nm": 48, "633 nm": 49, "650 nm": 49}, "permittivity_at_633_nm": {"ε1": 8.1, "ε2": 19}, "interband_ε2": {"0.5 eV": 16, "0.75 eV": 16, "1 eV": 22, "1.25 eV": 21, "1.5 eV": 16, "2 eV": 18, "3 eV": 14, "5 eV": 14}, "colour_CIELAB": {"L*": 75, "a*": -1, "b*": 4, "C*": 4}, "sunlight_absorbed_by_an_opaque_piece_percent": 51, "daylight_through_a_10_nm_film_percent": 24, "width_of_hyperbolic_range_eV": 0.22, "absorption_of_a_small_sphere_in_water_um2_per_um3": {"400 to 700 nm": 12, "700 to 1350 nm": 5.1}, "mean_interband_ε2_from_800_to_2500_nm": 19}, "ground_state": {"method": "r²SCAN", "program": "dft", "energy_above_hull_meV_per_atom": 7, "magnetic_order": "none"}, "notes_on_the_results": {"notes": ["The free electrons' plasma energy is 3.57 eV (4.7 along a, 3.4 along b and 2.2 along c). The plasmon is given for light polarised in the direction in which the crystal conducts best. That polarisation's ε₁ first rises through zero at 1.06 eV, but with an ε₂ of 8.6 that is too damped to count as a plasmon. The lowest zero that is sharp, or has little loss, is the plasmon at 21.00 eV.", "Up to 8 eV, the mean ε₂ of the transitions between bands has local peaks of 23 at 1.1 eV, 20 at 1.8 eV and 15 at 5.2 eV. For light polarised in the direction in which the crystal conducts best, the ε₂ of the transitions between bands is already over 1 at 0.3 eV, the lowest energy that is looked at, so no onset is given. A clear window, in which it stays under 1 just above the plasmon, is looked for only where the plasmon lies under 5 eV.", "At 633 nm, by axis, ε is 3.0 + 25i along b, 7.9 + 18i at 7° from c and 13 + 14i nearly perpendicular to the bc plane. Depending on the polarisation, the reflectance runs from 43 to 56%, a contrast of 13 points.", "The absorption of a small sphere of it in water has no strong, clear peak between 0.5 and 5 eV, but rises to 31 μm² per μm³ by 5 eV. The sphere's plasmon needs ε₁ near −3.5 and a small ε₂.", "From 0.62 eV to 0.84 eV the crystal is hyperbolic: ε₁ is negative for one polarisation and positive for another, and in both larger in size than ε₂. The loss matters least at 0.72 eV, where ε is −21 + 15i along a and 31 + 22i along c. Its lower end is set by the positive ε₁, and just beyond it ε is 25 + 26i along c. Its upper end is set by the negative ε₁, and just beyond it ε is −11 + 12i along a."]}, "run_times": {"this_property": ["r²SCAN single point with independent-particle optics (8 atoms, 560 k-points, 140-point k-mesh for the optics, 96 bands, k·p interpolation between the k-points): 1.7 min on 4 vCPUs (AMD EPYC)."]}}